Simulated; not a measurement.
{"formula": "SrEu2V2O8", "space_group": "R-3m", "property": "electric field gradients and quadrupole couplings", "method": {"name": "r²SCAN", "program": "dft", "known_error": "In our tests on 74 crystals, none a known magnet or with a U, 83 quadrupole couplings lay typically 10% from the measured ones, but small ones can be far off, and in four salts with nearly degenerate d orbitals Fe's Mössbauer splittings were mostly 1.6 to 3 times too large."}, "notes": ["The gradients are for atoms at rest. Vzz is the tensor's principal value of largest size. A coupling is the size of eQVzz/h, for the isotope's tabulated quadrupole moment Q (Stone, IAEA, INDC(NDS)-0833, 2021). A site's number counts its element's sites in the structure's order.", "Spin–orbit coupling is left out, which can move the gradients at and beside Eu. In our tests it moved some heavy elements' by next to nothing, and Bi's in Bi₂Se₃ by over half.", "We haven't compared a gradient at Eu with measurement, so the known error doesn't cover it.", "The gradients are those of the magnetic state, whose order, uneven filling of the orbitals or slight distortion can give a site a gradient or an asymmetry that the structure's symmetry forbids. Where it makes a site's atoms differ, the largest is given. An NQR line leaves out the hyperfine field of that order, which would split it.", "The remaining notes are on the crystal's structure and ground state.", "r²SCAN can make the volume of a compound of divalent Eu 5% too small.", "r²SCAN puts europium's filled 4f states too high, so the real gap may be much wider than r²SCAN's.", "r²SCAN can choose the wrong magnetic order, or give one to a crystal that really has none."], "values": {"sites": {"Sr": {"Vzz_1e21_V_per_m2": -12.7, "asymmetry": 0.0, "isotope": "87Sr", "quadrupole_coupling_size_MHz": 93.5, "highest_NQR_line_MHz": 15.6}, "Eu": {"Vzz_1e21_V_per_m2": -24.8, "asymmetry": 0.0, "isotope": "151Eu", "quadrupole_coupling_size_MHz": 542, "highest_NQR_line_MHz": 163}, "V": {"Vzz_1e21_V_per_m2": -0.89, "asymmetry": 0.0, "Vzz_axis": "along c (towards a neighbouring O)", "isotope": "51V", "quadrupole_coupling_size_MHz": 1.12, "highest_NQR_line_MHz": 0.24}, "O1": {"Vzz_1e21_V_per_m2": 0.72, "asymmetry": 0.0, "isotope": "17O", "quadrupole_coupling_size_MHz": 0.447, "highest_NQR_line_MHz": 0.134}, "O2": {"Vzz_1e21_V_per_m2": -2.3, "asymmetry": 0.04, "isotope": "17O", "quadrupole_coupling_size_MHz": 1.42, "highest_NQR_line_MHz": 0.426}}}, "structure": {"cell": {"a": 5.578, "c": 19.855}, "sites": [["Sr", "3a", 0, 0, 0], ["Eu", "6c", 0, 0, 0.2011], ["V", "6c", 0, 0, 0.4064], ["O", "6c", 0, 0, 0.3206], ["O", "18h", 0.166, 0.834, 0.1028]], "relaxed_in": "r²SCAN", "starting_structure": "a calculated one from the Open Quantum Materials Database"}, "ground_state": {"method": "r²SCAN", "program": "dft", "energy_above_hull_meV_per_atom": 12, "magnetic_order": "ferromagnetic"}, "notes_on_the_results": {"notes": ["By Löwdin's projections, V's d orbitals hold 3.31 electrons, and dxy + dx²−y² − (dxz + dyz)/2 − dz² is −0.01, with z along the axis of Vzz. These counts move charge from anions to cations, so they compare only between sites with like neighbours, and to about 0.03 electron. A positive imbalance makes Vzz more positive, but uneven p orbitals, which aren't counted, often outweigh it."]}, "run_times": {"this_property": ["r²SCAN single point with electric field gradients (13 atoms, 242 k-points, spin-polarised): 1.9 min on 4 vCPUs (Intel Xeon).", "r²SCAN single point (13 atoms, 242 k-points, spin-polarised): 3.1 min on 4 vCPUs (Intel Xeon).", "Together these used 20 vCPU-minutes."]}}